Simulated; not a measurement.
{"formula": "Bi2Se3", "space_group": "R-3m", "property": "relaxed structure and ground state", "method": {"name": "PBE", "program": "dft", "in_general": "The crystal is relaxed with density functional theory in a plane-wave PAW code, using PBE, a GGA functional, with spin. DFT starts from a learned potential's guess (PET-MAD or PET-OMat) where that lies near the starting structure, and from the starting structure too where the guess goes far. A few collinear magnetic orders are tried wherever a moment survives, and the relaxation keeps the starting symmetry unless such an order lowers it. All this is at 0 K, for perfectly ordered crystals, without zero-point energy, spin–orbit coupling, a Hubbard U or long-range dispersion forces.", "caveats": ["Spin–orbit coupling, which is left out, may narrow or close this gap. In our tests on 266 insulators with bismuth, pooled over methods from PBE and r²SCAN to hybrids and G₀W₀, it took 0.45 eV off the gap in the median, and up to 1.7."]}, "structure": {"cell": {"a": 4.189, "c": 31.696}, "sites": [["Bi", "6c", 0, 0, 0.3949], ["Se", "3a", 0, 0, 0], ["Se", "6c", 0, 0, 0.2225]], "relaxed_in": "PBE", "starting_structure": "a measured one from the Crystallography Open Database", "before_relaxation": {"space_group": "R-3m", "cell": {"a": 4.143, "c": 28.636}, "sites": [["Bi", "6c", 0, 0, 0.4008], ["Se", "3a", 0, 0, 0], ["Se", "6c", 0, 0, 0.2117]]}}, "values": {"volume_Å3_per_atom": 32.11, "density_g_per_cm3": 6.77, "formation_energy_eV_per_atom": -0.392, "band_gap_eV": 0.71, "least_direct_gap_eV": 0.77, "magnetic_order": "none"}, "measured": ["Measured at an unlisted temperature: a = 4.143 Å and c = 28.636 Å (Nakajima, Journal of Physics and Chemistry of Solids, 1963; COD 9011965). The relaxed volume is 13.2% larger. In the measured cell, the relaxed fractional coordinates put every atom within 0.31 Å of its measured place."], "notes_on_the_results": {"notes": ["Relaxed Bi₂Se₃: space group R-3m, 5 atoms in the primitive cell, 32.11 Å³ per atom, 6.77 g/cm³", "Neighbours: Bi has 6 Se (3 at 2.88 and 3 at 3.11 Å) [BiSe₆ octahedron, angles 85 to 93°]. Se1 has 6 Bi at 3.11 Å. Se2 has 3 Bi at 2.88 Å.", "The strongest bonds, judged by their lengths, form layers, and the shortest contact between those is Se–Se at 4.29 Å.", "Formation energy: −0.392 eV per atom, from rhombohedral Bi (space group R-3m) and trigonal Se (space group P3_121).", "Magnetism: no moments survive from a start with parallel spins.", "Band gap (PBE): 0.71 eV, indirect, from a point near k = (0, 0.18, 1.43) to Γ. The least direct gap is 0.77 eV, at Γ. Spin–orbit coupling, which is left out, may narrow or close this gap. In our tests on 266 insulators with bismuth, pooled over methods from PBE and r²SCAN to hybrids and G₀W₀, it took 0.45 eV off the gap in the median, and up to 1.7. Here k is in the reciprocal axes of the conventional cell."]}, "run_times": {"this_calculation": ["PBE single point (5 atoms, 100 k-points, spin-polarised): 8 s on 4 vCPUs (Intel Xeon).", "PBE relaxation, 3 runs (5 atoms): from 13 s (121 k-points, 2 steps) to 46 s (338 k-points, 7 steps) on 4 vCPUs (Intel Xeon), summing to 79 s.", "PBE single point with band energies, 3 runs (5 atoms, 169 k-points): from 4 s (bands at 25 k-points) to 8 s (bands at 89 k-points) on 4 vCPUs, summing to 17 s.", "Together these used 6.9 vCPU-minutes."]}}